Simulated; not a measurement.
{"formula": "LuTiO3", "space_group": "Pnma", "property": "infrared spectrum", "method": {"name": "r²SCAN+U (U = 1.4 eV on Ti), from the harmonic vibrations at Γ and the Born charges, with those charges from Berry phases, and with the electronic permittivity in HSE06", "program": "dft", "known_error": "In our tests of r²SCAN on 200 measured infrared and Raman lines of 41 crystals, half of the frequencies were within 1.6% and nine in ten within 7%, soft ones worst, but no intensity was compared with a measurement; none of those tests was on a magnet."}, "notes": ["In our tests HSE06's electronic permittivity was 5% below the measured one in MnO, and 7 to 25% below PBEsol+U's in four oxides.", "By symmetry, the optical modes are 7Ag + 5B1g + 7B2g + 5B3g, seen in Raman spectra alone; 9B1u + 7B2u + 9B3u, seen in infrared spectra alone; and 8Au, seen in neither.", "Only a few kinds of bond are examined in naming a mode's motion, so it may also stretch others.", "The lines are at their harmonic, transverse frequencies. Stability away from Γ wasn't calculated. Intensities are areas, averaged over directions and for a mole of the formula as it's written. A relative one has the largest as 100, and is null where symmetry forbids the line. Brackets give the direction of the field that is absorbed. Only the main shares of the kinetic energy are given.", "The remaining notes are on the crystal's structure and ground state.", "r²SCAN+U can choose the wrong magnetic order, or give one to a crystal that really has none.", "A U can give moments to a compound with one d electron that really has none, as it does the metal SrVO₃, and VO₂, whose ions really pair."], "caution": "Some of these results are doubtful; see the notes after them.", "values": {"infrared_active_lines": 25, "strongest_line_cm-1": 442, "its_intensity_km_per_mol": 720, "total_intensity_km_per_mol": 4760, "highest_polar_longitudinal_frequency_cm-1": 710, "lines": [{"frequency_cm-1": 78, "symmetry": "Au", "relative_intensity": null, "raman_active": false, "kinetic_energy": "Lu 83%"}, {"frequency_cm-1": 100, "symmetry": "B3g", "relative_intensity": null, "raman_active": true, "kinetic_energy": "Lu 93%"}, {"frequency_cm-1": 101, "symmetry": "B3u (∥ a)", "relative_intensity": 1, "raman_active": false, "kinetic_energy": "Lu 85%"}, {"frequency_cm-1": 104, "symmetry": "B2g", "relative_intensity": null, "raman_active": true, "kinetic_energy": "Lu 96%"}, {"frequency_cm-1": 106, "symmetry": "B1g", "relative_intensity": null, "raman_active": true, "kinetic_energy": "Lu 90%"}, {"frequency_cm-1": 108, "symmetry": "Ag", "relative_intensity": null, "raman_active": true, "kinetic_energy": "Lu 97%"}, {"frequency_cm-1": 115, "symmetry": "B1u (∥ c)", "relative_intensity": 0, "raman_active": false, "kinetic_energy": "Lu 86%"}, {"frequency_cm-1": 120, "symmetry": "Ag", "relative_intensity": null, "raman_active": true, "kinetic_energy": "Lu 94%"}, {"frequency_cm-1": 132, "symmetry": "B2u (∥ b)", "relative_intensity": 32, "raman_active": false, "kinetic_energy": "O 59%, Lu 24%, Ti 17%"}, {"frequency_cm-1": 161, "symmetry": "B2g", "relative_intensity": null, "raman_active": true, "kinetic_energy": "Lu 99%"}, {"frequency_cm-1": 162, "symmetry": "Au", "relative_intensity": null, "raman_active": false, "kinetic_energy": "O 54%, Ti 31%"}, {"frequency_cm-1": 179, "symmetry": "B1u (∥ c)", "relative_intensity": 28, "raman_active": false, "kinetic_energy": "O 39%, Lu 33%, Ti 28%"}, {"frequency_cm-1": 198, "symmetry": "B2u (∥ b)", "relative_intensity": 0, "raman_active": false, "kinetic_energy": "Ti 76%, O 19%"}, {"frequency_cm-1": 206, "symmetry": "B3u (∥ a)", "relative_intensity": 18, "raman_active": false, "kinetic_energy": "Ti 38%, Lu 33%, O 29%"}, {"frequency_cm-1": 220, "symmetry": "B1g", "relative_intensity": null, "raman_active": true, "kinetic_energy": "O 95%"}, {"frequency_cm-1": 225, "symmetry": "Au", "relative_intensity": null, "raman_active": false, "kinetic_energy": "Ti 90%"}, {"frequency_cm-1": 263, "symmetry": "B3u (∥ a)", "relative_intensity": 9, "raman_active": false, "kinetic_energy": "Ti 58%, O 39%"}, {"frequency_cm-1": 268, "symmetry": "Au", "relative_intensity": null, "raman_active": false, "kinetic_energy": "O 54%, Ti 46%"}, {"frequency_cm-1": 273, "symmetry": "Ag", "relative_intensity": null, "raman_active": true, "kinetic_energy": "O 95%"}, {"frequency_cm-1": 285, "symmetry": "B3g", "relative_intensity": null, "raman_active": true, "kinetic_energy": "O 96%"}, {"frequency_cm-1": 304, "symmetry": "B3u (∥ a)", "relative_intensity": 3, "raman_active": false, "kinetic_energy": "O 80%"}, {"frequency_cm-1": 306, "symmetry": "B1u (∥ c)", "relative_intensity": 23, "raman_active": false, "kinetic_energy": "Ti 83%, O 15%"}, {"frequency_cm-1": 311, "symmetry": "B2u (∥ b)", "relative_intensity": 55, "raman_active": false, "kinetic_energy": "Ti 62%, O 36%"}, {"frequency_cm-1": 311, "symmetry": "Ag", "relative_intensity": null, "raman_active": true, "kinetic_energy": "O 98%"}, {"frequency_cm-1": 315, "symmetry": "B1g", "relative_intensity": null, "raman_active": true, "kinetic_energy": "O 99%"}, {"frequency_cm-1": 322, "symmetry": "B2g", "relative_intensity": null, "raman_active": true, "kinetic_energy": "O 97%"}, {"frequency_cm-1": 326, "symmetry": "B1u (∥ c)", "relative_intensity": 13, "raman_active": false, "kinetic_energy": "O 59%, Ti 37%"}, {"frequency_cm-1": 329, "symmetry": "B2g", "relative_intensity": null, "raman_active": true, "kinetic_energy": "O 99%"}, {"frequency_cm-1": 343, "symmetry": "B2u (∥ b)", "relative_intensity": 8, "raman_active": false, "kinetic_energy": "Ti 87%"}, {"frequency_cm-1": 345, "symmetry": "B1u (∥ c)", "relative_intensity": 0, "raman_active": false, "kinetic_energy": "O 63%, Ti 29%"}, {"frequency_cm-1": 351, "symmetry": "B3u (∥ a)", "relative_intensity": 17, "raman_active": false, "kinetic_energy": "Ti 53%, O 42%"}, {"frequency_cm-1": 357, "symmetry": "Au", "relative_intensity": null, "raman_active": false, "kinetic_energy": "Ti 78%, O 22%"}, {"frequency_cm-1": 357, "symmetry": "B3g", "relative_intensity": null, "raman_active": true, "kinetic_energy": "O 98%", "motion": "stretches Ti–O"}, {"frequency_cm-1": 379, "symmetry": "B3u (∥ a)", "relative_intensity": 87, "raman_active": false, "kinetic_energy": "Ti 58%, O 39%", "motion": "stretches Ti–O"}, {"frequency_cm-1": 390, "symmetry": "B2u (∥ b)", "relative_intensity": 75, "raman_active": false, "kinetic_energy": "O 75%, Ti 23%", "motion": "stretches Ti–O"}, {"frequency_cm-1": 395, "symmetry": "Au", "relative_intensity": null, "raman_active": false, "kinetic_energy": "O 68%, Ti 31%", "motion": "stretches Ti–O"}, {"frequency_cm-1": 418, "symmetry": "B1u (∥ c)", "relative_intensity": 21, "raman_active": false, "kinetic_energy": "Ti 61%, O 36%", "motion": "stretches Ti–O"}, {"frequency_cm-1": 442, "symmetry": "B1u (∥ c)", "relative_intensity": 100, "raman_active": false, "kinetic_energy": "O 75%, Ti 24%", "motion": "stretches Ti–O"}, {"frequency_cm-1": 443, "symmetry": "Ag", "relative_intensity": null, "raman_active": true, "kinetic_energy": "O 99%"}, {"frequency_cm-1": 459, "symmetry": "B3g", "relative_intensity": null, "raman_active": true, "kinetic_energy": "O 100%"}, {"frequency_cm-1": 460, "symmetry": "Ag", "relative_intensity": null, "raman_active": true, "kinetic_energy": "O 99%", "motion": "stretches Ti–O"}, {"frequency_cm-1": 473, "symmetry": "B3u (∥ a)", "relative_intensity": 45, "raman_active": false, "kinetic_energy": "O 75%, Ti 24%", "motion": "stretches Ti–O"}, {"frequency_cm-1": 478, "symmetry": "Au", "relative_intensity": null, "raman_active": false, "kinetic_energy": "O 89%", "motion": "stretches Ti–O"}, {"frequency_cm-1": 489, "symmetry": "B1g", "relative_intensity": null, "raman_active": true, "kinetic_energy": "O 97%", "motion": "stretches Ti–O"}, {"frequency_cm-1": 495, "symmetry": "B2g", "relative_intensity": null, "raman_active": true, "kinetic_energy": "O 99%"}, {"frequency_cm-1": 507, "symmetry": "B2u (∥ b)", "relative_intensity": 4, "raman_active": false, "kinetic_energy": "O 86%", "motion": "stretches Ti–O"}, {"frequency_cm-1": 516, "symmetry": "B2u (∥ b)", "relative_intensity": 32, "raman_active": false, "kinetic_energy": "O 96%", "motion": "stretches Ti–O"}, {"frequency_cm-1": 524, "symmetry": "B3u (∥ a)", "relative_intensity": 43, "raman_active": false, "kinetic_energy": "O 91%", "motion": "stretches Ti–O"}, {"frequency_cm-1": 529, "symmetry": "Ag", "relative_intensity": null, "raman_active": true, "kinetic_energy": "O 100%", "motion": "stretches Ti–O"}, {"frequency_cm-1": 532, "symmetry": "B1u (∥ c)", "relative_intensity": 0, "raman_active": false, "kinetic_energy": "O 98%", "motion": "stretches Ti–O"}, {"frequency_cm-1": 535, "symmetry": "Au", "relative_intensity": null, "raman_active": false, "kinetic_energy": "O 91%", "motion": "stretches Ti–O"}, {"frequency_cm-1": 546, "symmetry": "B2g", "relative_intensity": null, "raman_active": true, "kinetic_energy": "O 100%"}, {"frequency_cm-1": 556, "symmetry": "B1u (∥ c)", "relative_intensity": 44, "raman_active": false, "kinetic_energy": "O 92%", "motion": "stretches Ti–O"}, {"frequency_cm-1": 564, "symmetry": "B3u (∥ a)", "relative_intensity": 0, "raman_active": false, "kinetic_energy": "O 81%, Ti 19%", "motion": "stretches Ti–O"}, {"frequency_cm-1": 622, "symmetry": "B1g", "relative_intensity": null, "raman_active": true, "kinetic_energy": "O 98%", "motion": "stretches Ti–O"}, {"frequency_cm-1": 627, "symmetry": "B2g", "relative_intensity": null, "raman_active": true, "kinetic_energy": "O 100%", "motion": "stretches Ti–O"}, {"frequency_cm-1": 642, "symmetry": "B3g", "relative_intensity": null, "raman_active": true, "kinetic_energy": "O 100%", "motion": "stretches Ti–O"}]}, "structure": {"cell": {"a": 5.66, "b": 7.578, "c": 5.261}, "sites": [["Lu", "4c", 0.0759, 0.25, 0.4753], ["Ti", "4a", 0, 0, 0], ["O", "4c", 0.4475, 0.25, 0.6358], ["O", "8d", 0.1865, 0.5633, 0.6878]], "relaxed_in": "r²SCAN+U (U = 1.4 eV on Ti)", "starting_structure": "a calculated one from the Open Quantum Materials Database"}, "ground_state": {"method": "r²SCAN+U", "program": "dft", "energy_above_hull_meV_per_atom": 0, "magnetic_order": "ferromagnetic"}, "notes_on_the_results": {"notes": ["The second strongest line, at 379 cm⁻¹, is 87% as strong as the strongest, so a small error could make them change places.", "The Born charges, as means over directions and each element's atoms, are 3.84 for Lu, 3.70 for Ti and −2.52 for O. A line's dipole needn't follow from the mean Born charges, since their principal values run from −3.22 to −1.65 for O."]}, "run_times": {"this_property": ["r²SCAN+U finite-difference Γ-point phonons with their ground state (20 atoms, 96 k-points, spin-polarised): 12 min on 16 vCPUs (AMD EPYC).", "r²SCAN+U single point with Berry-phase polarisation, 12 runs (20 atoms, 245 k-points, spin-polarised): 74 s to 4.9 min each on 16 vCPUs (AMD EPYC), summing to 41 min.", "r²SCAN+U single point with Berry-phase polarisation, 6 runs (20 atoms, 245 k-points, spin-polarised): 26 to 40 s each on one H100 GPU, summing to 3.7 min.", "HSE06 single point (20 atoms, 36 k-points, spin-polarised): 3.0 min on 16 vCPUs (AMD EPYC).", "HSE06 DFPT permittivity and Born charges with their ground state (20 atoms, 36 k-points, 144-point k-mesh for the field's response in a reduced basis, 18-point k-mesh for the exact exchange in that response, spin-polarised): 84 min on 32 vCPUs (AMD EPYC).", "Together these used 60 vCPU-hours and 3.7 min of an H100."]}}